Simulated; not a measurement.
{"formula": "GdAuS2", "space_group": "R-3m", "property": "effective masses", "method": {"name": "r²SCAN+rVV10 without spin–orbit coupling or phonons, as the bare bands' conductivity masses, averaged over each edge's carriers at 300 K", "program": "The DFT code and BoltzTraP2 26.3.1", "known_error": "We have no test on magnets, whose masses depend strongly on the functional."}, "notes": ["A carrier's mass is the harmonic mean over directions.", "The distance to the next band is the least at one k-point, among the states within 0.1 eV of the edge.", "The masses are averaged over magnetic domains.", "Spin–orbit coupling on its heavy atoms can change the masses markedly.", "The moments are held in their order, which a real crystal may have lost at 300 K. Another order, even of nearly the same energy, can halve or double a heavy mass.", "The remaining notes are on the crystal's structure and ground state.", "The gap in r²SCAN+rVV10 is typically 20 to 30% too narrow, by our tests.", "With spin–orbit coupling a gap in r²SCAN+rVV10 is usually too narrow, so it needn't be nearer the real one than the gap without.", "r²SCAN+rVV10 can choose the wrong magnetic order, or give one to a crystal that really has none."], "caution": "The crystal's structure or ground state is in some doubt; see the notes after the results.", "values": {"electron_mass_mₑ": 0.87, "electron_masses_by_direction_mₑ": {"in the ab plane": 0.91, "along c": 0.8}, "electron_density_of_states_mass_mₑ": 1.7, "effective_density_of_conduction_states_at_300_K_per_cm3": 5.3e+19, "distance_to_the_next_conduction_band_of_its_spin_eV": 0.16, "hole_mass_mₑ": 0.63, "hole_masses_by_direction_mₑ": {"in the ab plane": 0.85, "along c": 0.41}, "hole_density_of_states_mass_mₑ": 1.0, "effective_density_of_valence_states_at_300_K_per_cm3": 2.5e+19, "distance_to_the_next_valence_band_of_its_spin_eV": 0.0}, "structure": {"cell": {"a": 4.122, "c": 22.058}, "sites": [["Gd", "3a", 0, 0, 0], ["Au", "3b", 0, 0, 0.5], ["S", "6c", 0, 0, 0.3968]], "relaxed_in": "r²SCAN+rVV10", "starting_structure": "a calculated one from the Alexandria database"}, "ground_state": {"method": "r²SCAN+rVV10", "program": "dft", "energy_above_hull_meV_per_atom": 112, "magnetic_order": "antiferromagnetic"}, "notes_on_the_results": {"notes": ["Two bands of one spin meet at the valence top, to within 5 meV.", "The magnetic cell is twice as large as the crystal's primitive cell. That folds the bands, so the next band can be the same one, brought from another wavevector.", "The remaining notes are on the crystal's structure and ground state.", "Another structure of this formula, one built by analogy with a form of GdCuS₂, in space group Pbcm, lies 19 meV per atom below the crystal."]}, "run_times": {"this_property": ["r²SCAN+rVV10 single point with band energies, 6 runs (8 atoms, 196 k-points, spin-polarised): from 17 s (bands at 1 k-point) to 40 s (bands at 320 k-points) on 16 vCPUs (Intel Xeon), summing to 2.8 min.", "BoltzTraP2, band interpolation and Boltzmann transport (8 atoms, 10 bands, 580 irreducible k-points): 8 s on 4 vCPUs (AMD EPYC).", "Together these used 45 vCPU-minutes."]}}